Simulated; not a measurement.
{"material": "amorphous SiO₂/largely crystalline HfO₂ with an oxide layer of 75% Ga and 25% Y", "family": "dipole layers between amorphous silica and largely crystalline hafnia", "design": {"dopant": "Ga", "codopant": "Y", "share": 25}, "added_cations_1e14_per_cm2": {"Ga": 5.44, "Y": 1.81}, "method": "Learned potentials made this structure. NEP89 quenched the two films, and PET-MAD relaxed them, and then, with every mass set to 25 u, melted the middle of the stack at 5000 K, held it at 3200 K for 4.5 ps, cooled it to 1400 K in 9 ps and then to 100 K, and relaxed it. r²SCAN at 500 eV (PAW, Γ point, dipole correction) then relaxed it for up to 12 steps, towards 0.12 eV/Å. Atoms tagged 0 stayed where the potentials put them, and those tagged 2 moved as one body. The undoped stacks' and crystalline oxides' values were calculated beforehand in the DFT code, with the same PAW files. A threshold shift is the vacuum step of a blank, which is the same stack with a layer of HfO₂, less this stack's.", "check_against_measurements": "This method missed its check: for six elements, differences between mean shifts were 0.32 V off, where 0.25 was allowed and predicting no change gives 0.44. That supports a large change's direction, and not its size. The other quantities are unchecked. No measured shift was compared for Ga. Measured with Y alone, in other stacks: −0.14 V for 0.1 nm of its oxide, and −0.22 V for 0.7 nm (Zheng et al., IEEE Transactions on Electron Devices, 2022).", "limits": "There is no silicon channel, gate metal or fixed charge, and the layer was put at the interface by hand. The potentials have no explicit long-range electrostatics. PET-MAD's energies favour large dipoles more than r²SCAN's do, so it probably exaggerates differences between layers. The slab's free faces can set its gap. The melt's height is fixed by an assumed volume for each oxide, which the added thickness mostly repeats.", "note": "This is one small glass. Its step scatters from glass to glass by 0.6 to 1.2 V, depending on the layer, so only the mean of many is a prediction. A state's shares are as the DFT code divides it among the atoms, and another division would give other shares.", "zero_of_the_shifts": "The blank only adds HfO₂ to HfO₂, which should shift nothing, yet its vacuum step lies 0.26 ± 0.05 V from that of the stack with no layer, for an unknown cause. So the zero of these shifts is unsure by about that much, and those from the blank were mostly more negative than the measured ones. This layer's mean shift is negative from the blank and positive from the stack with no layer, so the calculation doesn't show which way it moves a threshold.", "threshold_shift_of_all_cells_V": {"mean": -0.03, "standard_error": 0.063, "cells": 128, "mean_from_the_stack_with_no_layer": 0.234}, "r2SCAN": {"vacuum_step_hafnia_less_silica_eV": -0.507, "slab_gap_eV": 3.587, "highest_filled_state_shares": {"O": 0.95, "Si": 0.0, "Hf": 0.05, "Ga": 0.0, "Y": 0.0}, "lowest_empty_state_shares": {"O": 0.59, "Si": 0.06, "Hf": 0.08, "Ga": 0.25, "Y": 0.02}, "threshold_shift_V": -0.377, "largest_force_left_eV_per_angstrom": 0.117, "dopants": {"Ga": {"effective_coordination_number": 4.0, "oxygen_bond_angstrom": 1.871, "share_of_its_oxygens_on_Si": 0.38, "share_of_its_oxygens_on_Hf": 0.48}, "Y": {"effective_coordination_number": 5.3, "oxygen_bond_angstrom": 2.307, "share_of_its_oxygens_on_Si": 0.09, "share_of_its_oxygens_on_Hf": 0.64}}, "Si_O_Si_bridges": 44, "oxygens_on_one_Si": 8, "O_O_bonds": 0}, "structure_from_the_learned_potentials": {"cell_angstrom": [10.5, 10.5, 29.0], "elements": "O Si O O O O Si O O O Si O O Si O O Si Si Si O O Si O O O Si Si O Si O O O Si O O Si Si O O Si O Si O Si O O O O Si Si O O Si O O Si O O Si O O O O O O O Si O O O Si O O O Hf O O O O O Hf O O Hf O O Hf O O O Hf O O O Hf O O O Hf O Hf O O O O O O O O O O O Hf O O Hf Hf Hf O O Hf O O Hf Hf Hf Hf Hf Hf Hf O O O Hf Hf Hf O O O O O O Hf O Ga Ga O O Y O O Ga O Ga O O O O Ga O Ga Y O O", "tags": "01001000101100110111010010110011010010011000100000010010000101110110111111221222111211221221211221211122211212222211212222212122211111112111121211111111111111111111", "positions_angstrom": [[7.891, 5.193, 6.555], [9.859, 1.194, 13.597], [6.822, 0.282, 8.284], [1.609, 0.13, 8.235], [1.951, 1.57, 10.498], [0.536, 1.276, 6.113], [8.693, 3.921, 7.219], [8.406, 7.182, 8.256], [1.124, 5.126, 12.995], [0.491, 7.145, 8.148], [8.74, 4.76, 10.315], [7.815, 1.752, 10.106], [2.058, 3.404, 5.605], [9.74, 7.282, 9.194], [9.638, 6.126, 10.359], [7.048, 8.92, 10.17], [4.563, 2.6, 8.493], [2.594, 8.037, 11.656], [2.299, 5.185, 11.856], [7.246, 5.034, 10.87], [5.439, 8.671, 7.988], [9.296, 1.946, 10.702], [3.94, 5.146, 5.466], [1.858, 6.798, 5.875], [2.364, 5.302, 10.212], [4.308, 0.776, 6.164], [5.905, 5.792, 11.445], [3.554, 9.205, 12.199], [6.03, 9.64, 9.138], [7.02, 7.79, 6.082], [6.047, 9.858, 12.417], [4.066, 1.252, 12.113], [7.302, 1.797, 8.55], [9.897, 8.731, 9.867], [4.41, 7.724, 5.72], [0.564, 7.515, 6.552], [7.028, 8.694, 11.788], [9.622, 7.086, 5.924], [4.414, 2.258, 5.416], [3.22, 2.29, 11.209], [9.689, 0.902, 11.932], [1.221, 1.483, 9.037], [6.127, 2.892, 8.591], [3.434, 6.524, 6.202], [5.266, 4.991, 12.715], [3.928, 3.719, 7.539], [5.436, 10.142, 5.807], [4.317, 1.161, 7.756], [8.194, 6.815, 6.675], [3.628, 3.622, 5.95], [8.135, 2.38, 7.266], [1.092, 8.358, 12.17], [0.884, 2.815, 6.534], [3.536, 6.479, 7.812], [10.169, 1.491, 9.43], [1.424, 10.497, 6.613], [8.848, 4.271, 8.779], [2.868, 0.084, 5.877], [5.616, 8.594, 6.371], [9.44, 3.514, 11.135], [0.703, 9.109, 6.294], [6.348, 7.246, 12.018], [2.764, 3.565, 12.159], [4.861, 10.266, 10.097], [10.112, 3.799, 6.445], [4.073, 2.848, 9.991], [3.441, 6.377, 9.458], [1.507, 2.741, 8.05], [4.883, 5.988, 10.157], [8.482, 8.77, 12.47], [4.648, 10.283, 11.714], [2.894, 7.812, 10.057], [0.572, 0.27, 14.067], [7.547, 5.801, 17.364], [10.117, 0.587, 22.055], [8.369, 9.971, 21.768], [0.298, 2.326, 18.697], [6.617, 9.649, 23.58], [8.368, 7.247, 21.576], [8.365, 1.997, 21.568], [0.944, 2.604, 16.867], [6.764, 0.84, 19.871], [9.523, 2.485, 16.271], [4.866, 8.501, 23.157], [1.478, 6.214, 17.467], [5.285, 8.983, 18.85], [1.366, 8.503, 23.16], [1.366, 4.724, 21.77], [5.714, 1.222, 15.122], [4.866, 9.972, 21.765], [8.366, 3.248, 23.154], [2.589, 8.676, 15.32], [8.367, 4.722, 21.768], [1.092, 9.002, 18.839], [8.41, 5.865, 19.218], [3.118, 1.956, 23.524], [3.121, 7.207, 23.533], [10.274, 5.702, 19.948], [6.616, 5.836, 22.059], [7.555, 8.512, 16.373], [9.105, 9.102, 17.364], [4.868, 4.114, 15.905], [4.864, 4.724, 21.769], [6.613, 7.208, 23.528], [6.616, 1.956, 23.522], [2.998, 6.38, 19.838], [5.826, 2.134, 17.645], [4.863, 7.248, 21.573], [1.237, 0.568, 17.012], [4.864, 1.998, 21.568], [10.113, 1.955, 23.527], [1.366, 9.973, 21.767], [3.116, 0.587, 22.053], [1.363, 7.25, 21.578], [6.627, 6.224, 19.962], [8.497, 1.76, 19.369], [8.368, 8.5, 23.159], [4.196, 2.061, 16.058], [3.115, 9.649, 23.58], [1.363, 2.0, 21.57], [4.865, 3.248, 23.154], [10.118, 9.647, 23.584], [10.114, 7.205, 23.536], [1.137, 7.076, 19.294], [10.116, 5.838, 22.062], [1.248, 0.468, 19.141], [1.365, 3.25, 23.156], [6.618, 0.585, 22.052], [3.115, 5.838, 22.061], [7.542, 1.541, 15.891], [8.319, 0.535, 17.604], [3.16, 0.591, 19.818], [7.955, 3.706, 18.882], [6.395, 4.096, 17.469], [4.864, 7.042, 19.356], [4.976, 0.423, 18.945], [6.616, 4.396, 23.582], [2.828, 3.256, 17.451], [10.18, 2.807, 13.721], [9.268, 7.582, 18.575], [0.71, 4.358, 15.602], [10.116, 4.396, 23.584], [3.3, 5.24, 17.154], [3.114, 4.396, 23.584], [10.025, 9.041, 11.615], [4.835, 5.453, 14.441], [9.903, 0.391, 19.954], [10.428, 8.636, 15.981], [4.598, 8.692, 16.152], [9.114, 5.934, 15.052], [8.459, 0.858, 14.307], [7.592, 6.766, 15.729], [3.113, 5.765, 15.164], [9.27, 4.064, 15.256], [4.105, 0.269, 17.089], [5.849, 6.845, 15.102], [4.925, 5.04, 18.414], [3.03, 6.59, 12.33], [1.42, 3.541, 13.983], [4.072, 7.166, 17.464], [1.263, 9.891, 15.524], [1.015, 6.674, 15.254], [2.461, 2.351, 14.974], [7.426, 3.572, 15.673]]}, "structure_after_r2SCAN": {"cell_angstrom": [10.5, 10.5, 29.0], "elements": "O Si O O O O Si O O O Si O O Si O O Si Si Si O O Si O O O Si Si O Si O O O Si O O Si Si O O Si O Si O Si O O O O Si Si O O Si O O Si O O Si O O O O O O O Si O O O Si O O O Hf O O O O O Hf O O Hf O O Hf O O O Hf O O O Hf O O O Hf O Hf O O O O O O O O O O O Hf O O Hf Hf Hf O O Hf O O Hf Hf Hf Hf Hf Hf Hf O O O Hf Hf Hf O O O O O O Hf O Ga Ga O O Y O O Ga O Ga O O O O Ga O Ga Y O O", "tags": "01001000101100110111010010110011010010011000100000010010000101110110111111221222111211221221211221211122211212222211212222212122211111112111121211111111111111111111", "positions_angstrom": [[7.891, 5.193, 6.555], [9.875, 1.075, 13.415], [6.822, 0.282, 8.284], [1.609, 0.13, 8.235], [1.919, 1.563, 10.507], [0.536, 1.276, 6.113], [8.693, 3.921, 7.219], [8.406, 7.182, 8.256], [1.017, 5.099, 12.778], [0.491, 7.145, 8.148], [8.784, 4.751, 10.31], [7.799, 1.754, 10.099], [2.058, 3.404, 5.605], [9.74, 7.282, 9.194], [9.673, 6.116, 10.346], [7.048, 8.908, 10.15], [4.563, 2.6, 8.493], [2.578, 8.008, 11.623], [2.271, 5.171, 11.754], [7.282, 5.008, 10.818], [5.439, 8.671, 7.988], [9.299, 1.925, 10.625], [3.94, 5.146, 5.466], [1.858, 6.798, 5.875], [2.385, 5.286, 10.126], [4.308, 0.776, 6.164], [5.92, 5.747, 11.336], [3.512, 9.197, 12.166], [6.03, 9.64, 9.138], [7.02, 7.79, 6.082], [6.023, 9.779, 12.405], [4.058, 1.227, 12.096], [7.302, 1.797, 8.55], [9.885, 8.734, 9.854], [4.41, 7.724, 5.72], [0.564, 7.515, 6.552], [7.022, 8.638, 11.76], [9.622, 7.086, 5.924], [4.414, 2.258, 5.416], [3.212, 2.262, 11.2], [9.697, 0.791, 11.757], [1.221, 1.483, 9.037], [6.127, 2.892, 8.591], [3.434, 6.524, 6.202], [5.228, 4.874, 12.505], [3.928, 3.719, 7.539], [5.436, 10.142, 5.807], [4.317, 1.161, 7.756], [8.194, 6.815, 6.675], [3.628, 3.622, 5.95], [8.135, 2.38, 7.266], [1.057, 8.254, 12.101], [0.884, 2.815, 6.534], [3.536, 6.479, 7.812], [10.149, 1.507, 9.331], [1.424, 10.497, 6.613], [8.848, 4.271, 8.779], [2.868, 0.084, 5.877], [5.616, 8.594, 6.371], [9.472, 3.476, 11.093], [0.703, 9.109, 6.294], [6.338, 7.188, 11.952], [2.75, 3.564, 12.104], [4.86, 10.262, 10.091], [10.112, 3.799, 6.445], [4.056, 2.82, 9.982], [3.46, 6.378, 9.43], [1.507, 2.741, 8.05], [4.926, 5.986, 10.044], [8.479, 8.688, 12.425], [4.639, 10.253, 11.707], [2.918, 7.807, 10.032], [0.566, 0.079, 13.777], [7.507, 5.676, 16.987], [10.09, 0.328, 21.589], [8.342, 9.712, 21.302], [0.204, 2.162, 18.386], [6.59, 9.39, 23.114], [8.341, 6.989, 21.11], [8.338, 1.739, 21.103], [0.85, 2.47, 16.568], [6.757, 0.612, 19.436], [9.386, 2.44, 16.056], [4.839, 8.243, 22.692], [1.415, 6.118, 17.081], [5.233, 8.805, 18.364], [1.339, 8.245, 22.695], [1.338, 4.466, 21.305], [5.639, 1.18, 14.725], [4.839, 9.713, 21.3], [8.339, 2.99, 22.689], [2.556, 8.486, 15.021], [8.34, 4.464, 21.303], [1.127, 8.855, 18.428], [8.392, 5.735, 18.828], [3.09, 1.698, 23.059], [3.094, 6.949, 23.067], [10.258, 5.483, 19.491], [6.589, 5.578, 21.594], [7.506, 8.385, 16.012], [9.046, 8.984, 17.006], [4.795, 3.981, 15.624], [4.837, 4.465, 21.304], [6.586, 6.95, 23.062], [6.588, 1.698, 23.057], [2.947, 6.172, 19.363], [5.805, 1.987, 17.261], [4.836, 6.99, 21.107], [1.161, 0.44, 16.673], [4.837, 1.739, 21.103], [10.086, 1.696, 23.062], [1.339, 9.714, 21.302], [3.089, 0.328, 21.588], [1.336, 6.992, 21.113], [6.58, 6.011, 19.523], [8.498, 1.6, 18.932], [8.341, 8.242, 22.693], [4.133, 1.942, 15.718], [3.088, 9.391, 23.115], [1.336, 1.741, 21.105], [4.838, 2.99, 22.689], [10.091, 9.389, 23.118], [10.087, 6.947, 23.071], [1.074, 6.937, 18.888], [10.089, 5.58, 21.597], [1.226, 0.302, 18.784], [1.338, 2.992, 22.691], [6.591, 0.327, 21.587], [3.088, 5.58, 21.596], [7.438, 1.467, 15.552], [8.229, 0.39, 17.19], [3.148, 0.37, 19.406], [7.916, 3.56, 18.504], [6.347, 3.972, 17.153], [4.828, 6.838, 18.931], [4.964, 0.254, 18.551], [6.588, 4.138, 23.117], [2.731, 3.089, 17.164], [10.202, 2.665, 13.53], [9.268, 7.458, 18.211], [0.612, 4.258, 15.366], [10.088, 4.137, 23.119], [3.187, 5.066, 16.86], [3.087, 4.138, 23.119], [10.021, 9.082, 11.599], [4.75, 5.313, 14.209], [9.839, 0.133, 19.486], [10.374, 8.508, 15.641], [4.587, 8.544, 15.858], [9.056, 5.838, 14.697], [8.466, 0.72, 14.072], [7.527, 6.651, 15.361], [2.986, 5.498, 14.835], [9.174, 4.0, 15.014], [4.059, 0.142, 16.705], [5.769, 6.725, 14.794], [4.845, 4.839, 18.094], [3.019, 6.551, 12.27], [1.385, 3.507, 13.783], [4.057, 6.938, 17.044], [1.258, 9.718, 15.245], [0.957, 6.576, 14.888], [2.375, 2.221, 14.695], [7.326, 3.494, 15.287]]}, "run_times": ["melt and quench of 2 cells with the learned potential PET-MAD, 64 runs (164 atoms): 2,656 to 9,174 s each on 4 vCPUs (AMD EPYC, Intel Xeon).", "r²SCAN relaxation, 128 runs (164 atoms): 116 to 869 s each on 16 vCPUs (AMD EPYC, Intel Xeon).", "HSE06 single point, 4 runs (164 atoms): 796 to 1,583 s each on 16 vCPUs (Intel Xeon)."]}